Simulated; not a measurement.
{"formula": "C14H10HgN6S2", "space_group": "C2/c", "property": "effective masses", "method": {"name": "r²SCAN+rVV10 without spin–orbit coupling or phonons, as the bare bands' conductivity masses, averaged over each edge's carriers at 300 K", "program": "The DFT code and BoltzTraP2 26.3.1", "known_error": "We have no test on bands as narrow as its holes', whose masses depend strongly on the functional, and whose real carriers often hop as small polarons, while in our tests the electrons' masses of 12 semiconductors were 8% off HSE06's."}, "notes": ["A carrier's mass is the harmonic mean over directions.", "The distance to the next band is the least at one k-point, among the states within 0.1 eV of the edge.", "A density-of-states mass gives the effective density of states at 300 K, and can lie under the conductivity mass where a band isn't parabolic.", "Coordinates of k are in the reciprocal axes of the conventional cell.", "The remaining notes are on the crystal's structure and ground state.", "The gap in r²SCAN+rVV10 is typically 20 to 30% too narrow, by our tests."], "caution": "Some of these results are doubtful; see the notes after them.", "values": {"electron_mass_mₑ": 1.9, "electron_masses_by_direction_mₑ": {"along b": 0.76, "at 5° from c": 4.5, "at 5° from the normal to the bc plane": 17}, "electron_density_of_states_mass_mₑ": 2.6, "effective_density_of_conduction_states_at_300_K_per_cm3": 1.1e+20, "conduction_bottom_at": "zone-boundary point k = (1, 0, 0)", "distance_to_the_next_conduction_band_eV": 0.0, "hole_mass_mₑ": 17, "hole_masses_by_direction_mₑ": {"along b": 14, "at 21° from the normal to the bc plane": 14, "at 18° from [10−1]": 33}, "hole_density_of_states_mass_mₑ": 7.6, "effective_density_of_valence_states_at_300_K_per_cm3": 5.2e+20, "valence_top_at": "Γ", "distance_to_the_next_valence_band_eV": 0.0}, "structure": {"cell": {"a": 14.257, "b": 6.982, "c": 16.333, "beta": 96.61}, "sites": [["Hg", "4e", 0, 0.008, 0.25], ["C", "8f", 0.0366, 0.4325, 0.6113], ["C", "8f", 0.041, 0.396, 0.1536], ["C", "8f", 0.0501, 0.3731, 0.9294], ["C", "8f", 0.0593, 0.1966, 0.9772], ["C", "8f", 0.1171, 0.3367, 0.3831], ["C", "8f", 0.1282, 0.4928, 0.9266], ["C", "8f", 0.2072, 0.0891, 0.8228], ["N", "8f", 0.0101, 0.0778, 0.5257], ["N", "8f", 0.0341, 0.2822, 0.3433], ["N", "8f", 0.2421, 0.1045, 0.8908], ["H", "8f", 0.0998, 0.3489, 0.6083], ["H", "8f", 0.1072, 0.3456, 0.1856], ["H", "8f", 0.1256, 0.1699, 0.0159], ["H", "8f", 0.176, 0.2399, 0.3804], ["H", "8f", 0.1961, 0.4537, 0.9588], ["S", "8f", 0.1619, 0.0666, 0.7249]], "relaxed_in": "r²SCAN+rVV10", "starting_structure": "a measured one from the Crystallography Open Database"}, "ground_state": {"method": "r²SCAN+rVV10", "program": "dft", "energy_above_hull_meV_per_atom": 309, "magnetic_order": "none"}, "notes_on_the_results": {"notes": ["A check of the slopes at some points suggests that the interpolation makes the holes about 8% too heavy."]}, "run_times": {"this_property": ["r²SCAN+rVV10 single point with band energies, 5 runs (66 atoms, 15 k-points): from 17 s (bands at 23 k-points) to 79 s (bands at 320 k-points) on 16 vCPUs (AMD EPYC), summing to 4.3 min.", "BoltzTraP2, band interpolation and Boltzmann transport (66 atoms, 10 bands, 278 irreducible k-points): 4 s on 4 vCPUs (AMD EPYC).", "Together these used 69 vCPU-minutes."]}}